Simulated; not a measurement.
{"formula": "Sc7V9O24", "space_group": "P1", "property": "surface energy and band edges", "of": {"face": "(1 0 -1)", "terminations": ["O, with VO at 0.13 Å beneath it as cut", "Sc, with Sc2O5 at 0.22 Å beneath it as cut"]}, "method": {"name": "r²SCAN+U (U = 1 eV on V) on a slab, with HSE06 for the band edges that are marked so", "program": "dft", "known_error": "Magnets with a gap are untested, and on ten faces of other crystals ionisation energies were on average 0.8 eV too low in r²SCAN and 0.4 eV off in HSE06, and up to 1.7 and 1.1 too low. No slab in those tests had a U."}, "notes": ["The slab was started in the crystal's magnetic order, and no other was tried at the face.", "The moments are sizes, for each element's outermost atoms, however deep those lie. Each is within a sphere whose radius is about 0.4 of its atom's shortest bond, so a change in that bond at the face changes the value by that alone.", "The cut breaks 10.8 Sc–O (2.07 to 2.17 Å) and 7.7 V–O (1.98 to 2.14 Å) bonds per nm², for the two new faces together.", "The slab's two sides differ, so its energy and stress are their means, and any pair of numbers is in the order of the terminations.", "The slab is bare and stoichiometric. A learned potential (PET-OMat) chose its cut and starting positions, from which r²SCAN+U relaxed it, with its middle held. A reconstruction may have been missed.", "The remaining notes are on the crystal's structure and ground state.", "In our tests on oxides, the gap in r²SCAN with a U missed measured ones by 0.5 eV on average, and was about as often too wide as too narrow.", "r²SCAN+U can choose the wrong magnetic order, or give one to a crystal that really has none."], "caution": "Some of these results are doubtful; see the notes after them.", "structure": {"cell": {"a": 8.275, "b": 8.294, "c": 8.337, "alpha": 109.56, "beta": 109.8, "gamma": 108.78}, "sites": [["Sc", "1a", 0, 0, 0], ["Sc", "1a", 0.0405, 0.2144, 0.7518], ["Sc", "1a", 0.2498, 0.4637, 0.2855], ["Sc", "1a", 0.4938, 0.9976, 0.4994], ["Sc", "1a", 0.5287, 0.7836, 0.8189], ["Sc", "1a", 0.7466, 0.9583, 0.2851], ["Sc", "1a", 0.8196, 0.533, 0.7856], ["V", "1a", 0.0342, 0.7137, 0.2557], ["V", "1a", 0.0669, 0.4973, 0.5665], ["V", "1a", 0.2821, 0.7479, 0.0345], ["V", "1a", 0.286, 0.2492, 0.5353], ["V", "1a", 0.3151, 0.0295, 0.7827], ["V", "1a", 0.5314, 0.2784, 0.3124], ["V", "1a", 0.5671, 0.4929, 0.0681], ["V", "1a", 0.7802, 0.2508, 0.0401], ["V", "1a", 0.7881, 0.7426, 0.5316], ["O", "1a", 0.0099, 0.2604, -0.0016], ["O", "1a", 0.0136, 0.4954, 0.3151], ["O", "1a", 0.0157, 0.2185, 0.4906], ["O", "1a", 0.064, 0.9766, 0.7762], ["O", "1a", 0.0581, 0.4851, 0.8125], ["O", "1a", 0.0618, 0.7933, 0.0564], ["O", "1a", 0.2301, 0.9808, 0.5028], ["O", "1a", 0.2586, 0.2031, 0.2612], ["O", "1a", 0.2629, 0.7759, 0.787], ["O", "1a", 0.292, 0.7134, 0.2711], ["O", "1a", 0.3293, 0.5119, 0.5714], ["O", "1a", 0.3299, 0.2937, 0.8127], ["O", "1a", 0.5035, 0.6965, 0.0257], ["O", "1a", 0.5145, 0.0184, 0.2575], ["O", "1a", 0.5168, 0.5177, 0.2905], ["O", "1a", 0.5547, 0.0158, 0.7649], ["O", "1a", 0.5498, 0.287, 0.5774], ["O", "1a", 0.5456, 0.2291, 0.0674], ["O", "1a", 0.7396, 0.7394, 0.7533], ["O", "1a", 0.7491, 0.9756, 0.5454], ["O", "1a", 0.7744, 0.4727, -0.0041], ["O", "1a", 0.7922, 0.0247, 0.082], ["O", "1a", 0.8149, 0.505, 0.5158], ["O", "1a", 0.8297, 0.7479, 0.3082]], "relaxed_in": "r²SCAN+U (U = 1 eV on V)", "starting_structure": "a calculated one from the Materials Project", "slab": {"atoms": 120, "thickness_A": 20.4, "surface_cell": {"a": 8.29, "b": 8.34, "gamma": 70.1}}}, "values": {"mean_surface_energy_J_per_m2": 1.45, "ionisation_energy_eV": [4.08, 3.59], "electron_affinity_eV": [3.04, 2.55], "ionisation_energy_hse06_eV": [4.9, 4.38], "electron_affinity_hse06_eV": [2.37, 1.84], "mean_tensile_surface_stress_averaged_over_directions_N_per_m": 1.1, "outer_atoms_move_out_from_slab_middle_A": [{"O": -0.01}, {"Sc": -0.23}], "moment_within_spheres_of_topmost_atoms_μB": [{"V": 1.42}, {"V": 1.49}], "their_moment_within_spheres_in_the_crystal_μB": [{"V": 1.54}, {"V": 1.53}]}, "ground_state": {"method": "r²SCAN+U", "program": "dft", "energy_above_hull_meV_per_atom": 13, "magnetic_order": "ferromagnetic", "kind_of_order_is_decided_in_this_method": false}, "notes_on_the_results": {"notes": ["In HSE06 the crystal and the slab may have their open shells in different states, so its band edges are less sure.", "In the slab's middle, the orbitals that have a U started from the crystal's own filling. Near its faces they went on from a thinner slab's, which had started from that too. The free atoms were slightly shaken. Some or all of the outer V ions ended in another filling than the crystal's. The outer ions' other fillings weren't searched, and one may lie lower.", "Another cut of this face, which the learned potential puts about as low or lower, wasn't calculated to the end or failed a check.", "The remaining notes are on the crystal's structure and ground state.", "The magnetic order is undecided, since the lowest states are too close to rank with confidence.", "The gap depends on the order: in r²SCAN+U and on the same k-points, another state, with opposed spins and no net moment, has a gap that is 0.09 eV wider."]}, "run_times": {"this_property": ["The learned potential PET-OMat, first guess at the structure, which DFT may not use (40 atoms): 9 s on 4 vCPUs (AMD EPYC).", "The learned potential PET-OMat, screening and relaxations of candidate slabs, 5 runs: from 63 s (at most 96 atoms, 1 face) to 8.2 min (at most 200 atoms, 10 faces) on 16 vCPUs, summing to 15 min.", "r²SCAN+U single point, 23 runs (spin-polarised): from 38 s (80 atoms, 4 k-points, cell with vacuum) to 27 min (120 atoms, 9 k-points, cell with vacuum) on 16 vCPUs, summing to 2.5 h.", "r²SCAN+U single point, 3 runs (spin-polarised, cell with vacuum): from 31 min (240 atoms, 9 k-points) to 2.9 h (240 atoms, 20 k-points) on 32 vCPUs (Intel Xeon), summing to 4.1 h.", "r²SCAN+U relaxation in a fixed cell, 10 runs (spin-polarised): from 2.3 min (40 atoms, 36 k-points, 5 steps) to 27 min (160 atoms, 4 k-points, cell with vacuum, 7 steps) on 16 vCPUs, summing to 81 min.", "r²SCAN+U relaxation in a fixed cell (240 atoms, 4 k-points, spin-polarised, cell with vacuum, 11 steps): 32 min on 32 vCPUs (Intel Xeon).", "r²SCAN+U single point with band energies (240 atoms, 9 k-points, bands at 14 k-points, spin-polarised, cell with vacuum): 33 min on 32 vCPUs (Intel Xeon).", "r²SCAN+U single point with band energies, 3 runs (spin-polarised): from 57 s (40 atoms, 3×3×3 k-mesh, bands at 1 k-point) to 24 min (120 atoms, 16 k-points, bands at 20 k-points, cell with vacuum) on 16 vCPUs (Intel Xeon), summing to 37 min.", "HSE06 single point with band energies (40 atoms, 3×3×3 k-mesh, bands at 3 k-points, spin-polarised): 5.0 min on 32 vCPUs (AMD EPYC).", "HSE06 single point, with its SCF unconverged, 2 runs (80 atoms, 4 k-points, spin-polarised, cell with vacuum): 18 to 21 min each on 32 vCPUs (Intel Xeon).", "HSE06 single point, 2 runs (80 atoms, 4 k-points, spin-polarised, cell with vacuum): 3.2 to 4.6 h each on 32 vCPUs (Intel Xeon).", "Together these used 515 vCPU-hours.", "These runs were for 7 cuts of its faces together."]}}